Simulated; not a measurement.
{"formula": "ZrTeS", "space_group": "P6_3mc", "property": "plasma frequency and Fermi velocity", "method": {"name": "r²SCAN+rVV10", "program": "The DFT code and BoltzTraP2 26.3.1", "known_error": "In our tests on 28 metals, its plasma frequencies missed the measured ones by 13% in the median and were mostly too high, most of all in the magnets Fe and FeSn, at 1.7 and 2.6 times the measured."}, "notes": ["BoltzTraP2 interpolated the bands from 628 irreducible k-points. The sums over the Fermi surface are at 300 K, without spin–orbit coupling. The plasma frequency is Drude's, unscreened. All electrons are taken to have one mean free path λ, which isn't calculated. Correlations that make electrons heavier are left out."], "caution": "Some of these results are doubtful; see the notes after them.", "values": {"plasma_frequency_eV": 0.35, "rms_fermi_velocity_1e5_m_per_s": 2.23, "resistivity_times_mean_free_path_1e-16_ohm_m2": null, "lowest_plasma_frequency_eV": 0.1, "highest_plasma_frequency_eV": 0.42, "resistivity_times_mean_free_path_along_best_axis_1e-16_ohm_m2": 774, "resistivity_times_mean_free_path_along_worst_axis_1e-16_ohm_m2": null}, "structure": {"cell": {"a": 3.833, "c": 12.849}, "sites": [["Zr", "2b", "1/3", "2/3", 0], ["Te", "2a", 0, 0, 0.1478], ["S", "2b", "1/3", "2/3", 0.4]], "relaxed_in": "r²SCAN+rVV10", "starting_structure": "a calculated one from the Open Quantum Materials Database"}, "ground_state": {"method": "r²SCAN+rVV10", "program": "dft", "energy_above_hull_meV_per_atom": 10, "magnetic_order": "none"}, "notes_on_the_results": {"notes": ["The plasma frequency is 0.42 eV in the ab plane and 0.10 along c, with a root mean square of 0.35. On their own k-mesh, these sums have 0.025 states per eV and atom at the Fermi level.", "The resistivity times λ is 774 × 10⁻¹⁶ Ω m² in the ab plane and 6300 along c, with a harmonic mean of 1100. A product of over 999 isn't given as a value, since it is only rough, and the k-mesh's noise can make it far too low.", "A plasma frequency under 0.2 eV may be mostly the k-mesh's noise.", "In this method it has few carriers, whose number rests on a slight overlap of the bands, so these figures are only rough.", "The remaining notes are on the crystal's structure and ground state.", "The crystal's relaxation began in space group Cmc2_1 with 6 atoms in the primitive cell, and ended within 0.03 Å of the higher symmetry of space group P6_3mc.", "The ground state's bands, in r²SCAN+rVV10, touch or overlap only slightly, and that functional can close a real gap.", "Spin–orbit coupling takes the ground state's density of states at the Fermi level from 0.04 to 0.14 per eV per atom."]}, "run_times": {"this_property": ["r²SCAN+rVV10 single point with band energies, 5 runs (6 atoms, 300 k-points): from 8 s (bands at 243 k-points) to 15 s (bands at 628 k-points) on 16 vCPUs (AMD EPYC), summing to 56 s.", "BoltzTraP2, band interpolation and Boltzmann transport, 3 runs (6 atoms, 6 bands): from 4 s (111 irreducible k-points) to 5 s (628 irreducible k-points) on 4 vCPUs (AMD EPYC), summing to 14 s.", "Together these used 16 vCPU-minutes."]}}